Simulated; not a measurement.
{"formula": "Al2O3", "space_group": "Ia-3", "property": "Bader charges", "method": {"name": "r²SCAN, with Bader's analysis of the density", "program": "our DFT code", "known_error": "In our tests on over 100 crystals, our DFT code's and VASP's mean charges of an element differed by 0.01 e in the median, and by about 0.3 e at most, in perchlorates, where our DFT code's match a calculation with all the electrons."}, "notes": ["A Bader charge is not an oxidation state: in a salt it's usually smaller, and in an alloy it also counts how the atoms share the space.", "Our own script averages the atoms' charges, and gives any maximum of the density on a bond between two like atoms of a non-metal or metalloid to those atoms.", "The remaining notes are on the crystal's structure and ground state.", "The gap in r²SCAN is typically 20 to 30% too narrow, by our tests."], "values": {"mean_charges_e": {"Al": 2.59, "O": -1.73}, "mean_basin_volumes_Å3": {"Al": 3.3, "O": 12.4}}, "structure": {"cell": {"a": 8.886}, "sites": [["Al", "8a", 0, 0, 0], ["Al", "24d", 0.2877, 0, 0.25], ["O", "48e", 0.0903, 0.1391, 0.6361]], "relaxed_in": "r²SCAN", "starting_structure": "a calculated one from the Alexandria database"}, "ground_state": {"method": "r²SCAN", "program": "our DFT code", "energy_above_hull_meV_per_atom": 40, "magnetic_order": "none"}, "notes_on_the_results": {"notes": ["The remaining notes are on the crystal's structure and ground state.", "The crystal lies 40 meV per atom above another structure of this formula, a measured one (COD 2300448) in space group R-3c."]}, "run_times": {"this_property": ["Our DFT code, r²SCAN single point with Bader charges (40 atoms, 5×5×5 k-mesh): 10 s on 16 vCPUs (AMD EPYC)."]}}